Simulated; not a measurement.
{"formula": "BaSn2O2(OH)2", "space_group": "P2_1/m", "property": "band gap", "method": {"name": "HSE06, without phonons or spin–orbit coupling, but for the values that name the coupling", "program": "dft", "known_error": "In our tests on 31 oxides and halides of Zn, Cd, Ga, In, Ge, Sn or Sb, HSE06's gap was nearly always narrower than the measured one, by 0.55 eV on average."}, "notes": ["HSE06's band edges were sought on its k-mesh, at points where the ground state's bands lie at or near their edges, and where its own levels pointed to a narrower gap. So a place that symmetry doesn't fix is usually taken from those bands, and is only rough.", "The change that spin–orbit coupling makes to the gap is from HSE06 made self-consistent with it.", "Coordinates of k are in the reciprocal axes of the conventional cell."], "values": {"band_gap_eV": 2.65, "gap_type": "indirect", "valence_top_at": "Γ", "conduction_bottom_at": "near k = (0, 0.36, 0.49)", "least_direct_gap_eV": 2.93, "least_direct_gap_at": "Γ", "band_gap_with_spin_orbit_eV": 2.65, "least_direct_gap_with_spin_orbit_eV": 2.93}, "structure": {"cell": {"a": 7.181, "b": 5.731, "c": 7.514, "beta": 108.46}, "sites": [["Ba", "2e", 0.191, 0.25, 0.4351], ["Sn", "2e", 0.0873, 0.25, 0.8927], ["Sn", "2e", 0.6475, 0.25, 0.1425], ["O", "2e", 0.5289, 0.25, 0.3593], ["O", "2e", 0.7942, 0.25, 0.7081], ["O", "4f", 0.1466, 0.5013, 0.7247], ["H", "2e", 0.6348, 0.25, 0.4805], ["H", "2e", 0.7042, 0.25, 0.7808]], "relaxed_in": "r²SCAN+rVV10", "starting_structure": "a measured one from the Crystallography Open Database"}, "ground_state": {"method": "r²SCAN+rVV10", "program": "dft", "energy_above_hull_meV_per_atom": 30, "band_gap_eV": 2.2, "band_gap_with_spin_orbit_eV": 2.2, "magnetic_order": "none"}, "notes_on_the_results": {"notes": ["The remaining notes are on the crystal's structure and ground state.", "The crystal's relaxation began in space group P2_1 with 18 atoms in the primitive cell, and ended within 0.03 Å of the higher symmetry of space group P2_1/m."]}, "run_times": {"this_property": ["HSE06 single point with band energies, 2 runs (18 atoms): 26 s (18 k-points, bands at 1 k-point) and 45 s (36 k-points, bands at 5 k-points) on 16 vCPUs (AMD EPYC).", "HSE06+SOC single point with band energies (18 atoms, 18 k-points, bands at 1 k-point): 3.5 min on 16 vCPUs (AMD EPYC).", "Together these used 74 vCPU-minutes."]}}